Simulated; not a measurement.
{"formula": "C17H17BrClNO3", "space_group": "P-1", "property": "orbital make-up of the electronic states", "method": {"name": "r²SCAN+rVV10, with Löwdin's projections of the states", "program": "our DFT code", "known_error": "In our tests on 61 crystals, our DFT code and VASP agreed within 0.05 eV on a centre and 1 point on a share nine times in ten, but another choice of orbitals often changes a share by 10 to 60% of itself, and typically moves a centre by 0.1 eV, or by 0.3 for an early metal's d and 0.7 for a metal's p."}, "notes": ["Our DFT code projects the states on free atoms' orbitals, made orthogonal by Löwdin's method, and our own script averages over energy, so counts and shares are approximate.", "A shell's centre is the mean energy of the middle 80% of its filled states, over all its element's atoms, and its marks are the means around their 10% and 90% points. Its count includes its share of the bonds, so a formally empty shell has one too.", "Energies are from the valence-band top, and states are counted down to −12 eV. A shell may have gaps between its marks, so its centre is a mean and needn't be a level. Weight in a distant band can pull a mark far out, and the centre too.", "The shares of the highest filled and the lowest empty state are means over any states that are degenerate with them. Those within 0.3 eV can differ, since a flatter band nearby can outweigh that state.", "The rest of the states lies in shells that aren't named, such as most elements' outer s, or in no orbital, as between the atoms.", "These states are calculated without spin–orbit coupling, which would split Br 4p.", "The remaining notes are on the crystal's structure and ground state.", "In a crystal of molecules, the gap in r²SCAN+rVV10 was typically 35 to 45% narrower than by G₀W₀ in our tests."], "caution": "Some of these results are doubtful; see the notes after them.", "values": {"filled_shells": {"C 2p": {"electrons_per_atom": 2.7, "centre_eV": -5.58, "lower_mark_eV": -9.9, "upper_mark_eV": -1.9}, "H 1s": {"electrons_per_atom": 0.7, "centre_eV": -6.29, "lower_mark_eV": -10.4, "upper_mark_eV": -3.6}, "O 2p": {"electrons_per_atom": 4.5, "centre_eV": -5.07, "lower_mark_eV": -9.1, "upper_mark_eV": -2.3}, "N 2p": {"electrons_per_atom": 3.7, "centre_eV": -5.33, "lower_mark_eV": -10.0, "upper_mark_eV": -0.2}, "Br 4p": {"electrons_per_atom": 5.0, "centre_eV": -3.05, "lower_mark_eV": -6.2, "upper_mark_eV": -1.5}, "Cl 3p": {"electrons_per_atom": 5.1, "centre_eV": -3.76, "lower_mark_eV": -7.1, "upper_mark_eV": -2.2}}, "shares_within_0.3_eV_of_the_valence_band_top_percent": {"C 2p": 54, "N 2p": 32, "Cl 3p": 8, "H 1s": 1, "Br 4p": 1, "O 2p": 1, "the rest": 3}, "shares_within_0.3_eV_of_the_conduction_band_bottom_percent": {"C 2p": 85, "O 2p": 3, "H 1s": 2, "the rest": 9}, "shares_of_the_highest_filled_state_percent": {"C 2p": 55, "N 2p": 31, "Cl 3p": 8, "Br 4p": 1, "H 1s": 1, "the rest": 3}, "shares_of_the_lowest_empty_state_percent": {"C 2p": 89, "H 1s": 1, "the rest": 10}}, "structure": {"cell": {"a": 8.66, "b": 9.673, "c": 10.779, "alpha": 83.92, "beta": 76.06, "gamma": 65.79}, "sites": [["C", "2i", -0.0174, 0.3246, 0.4838], ["C", "2i", 0.0393, 0.7329, 1.0006], ["C", "2i", 0.0455, 0.7961, 0.4248], ["C", "2i", 0.1116, 0.5937, 0.0593], ["C", "2i", 0.1261, 0.7637, 0.8818], ["C", "2i", 0.2713, 0.4859, 1.0016], ["C", "2i", 0.2847, 0.6547, 0.8198], ["C", "2i", 0.3272, 0.7572, 0.4429], ["C", "2i", 0.3188, 0.1213, 0.1975], ["C", "2i", 0.3571, 0.5168, 0.8832], ["C", "2i", 0.3554, 0.8255, 0.65], ["C", "2i", 0.3567, 0.0491, 0.7493], ["C", "2i", 0.3972, 0.1878, 0.2562], ["C", "2i", 0.4049, 0.9686, 0.1663], ["C", "2i", 0.4315, 0.812, 0.5049], ["C", "2i", 0.4328, 0.118, 0.8083], ["C", "2i", 0.4402, 0.8966, 0.7162], ["H", "2i", 0.0732, 0.1022, 0.5698], ["H", "2i", 0.0843, 0.182, 0.9538], ["H", "2i", 0.0138, 0.2874, 0.3854], ["H", "2i", 0.092, 0.3438, 0.4996], ["H", "2i", 0.0669, 0.8734, 0.8381], ["H", "2i", 0.132, 0.5692, 0.5027], ["H", "2i", 0.0995, 0.7569, 0.3264], ["H", "2i", 0.1929, 0.1878, 0.1756], ["H", "2i", 0.2186, 0.9011, 0.6612], ["H", "2i", 0.2304, 0.1172, 0.7283], ["H", "2i", 0.3301, 0.3787, 0.0488], ["H", "2i", 0.3301, 0.3069, 0.2808], ["H", "2i", 0.3662, 0.2368, 0.8335], ["H", "2i", 0.3892, 0.3691, 0.5749], ["H", "2i", 0.4851, 0.5922, 0.6658], ["H", "2i", 0.4202, 0.9245, 0.4659], ["H", "2i", 0.4826, 0.4334, 0.8387], ["O", "2i", 0.162, 0.8501, 0.4627], ["O", "2i", 0.3929, 0.6394, 0.3837], ["O", "2i", 0.394, 0.2917, 0.5214], ["N", "2i", 0.3679, 0.6765, 0.6972], ["Br", "2i", 0.2974, 0.8777, 0.0855], ["Cl", "2i", 0.0027, 0.5536, 0.208]], "relaxed_in": "r²SCAN+rVV10", "starting_structure": "a measured one from the Crystallography Open Database"}, "ground_state": {"method": "r²SCAN+rVV10", "program": "our DFT code", "energy_above_hull_meV_per_atom": 232, "magnetic_order": "none"}, "notes_on_the_results": {"notes": ["What a shell has below the lowest energy that is counted, as in the 2s bands of N, O and F, is left out, so its count can be short. That limit may run through a band here, so the marks and centres of H 1s and N 2p may depend on it.", "The remaining notes are on the crystal's structure and ground state.", "Its volume ends 7% smaller than in the measured structure from which it began. The calculation leaves out thermal and zero-point expansion."]}, "run_times": {"this_property": ["Our DFT code, r²SCAN+rVV10 single point with density of states (80 atoms, 36 k-points, 336-point k-mesh for the density of states): 9.6 min on 16 vCPUs (Intel Xeon)."]}}